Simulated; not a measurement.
{"formula": "Ba2MgPd4As3", "space_group": "P-4m2", "property": "relaxed structure and formation energy", "method": {"name": "r²SCAN", "program": "dft", "known_error": "On compounds other than oxides and halides in our tests, it missed measured formation enthalpies by 0.06 eV per atom and volumes by 1.6% on average. Its competing phases and elements may have used any of our builds. Put on one zero, their energies agreed within 0.13 meV per atom in nine of ten, but about one magnetic run in fifty ended in another state."}, "notes": ["A learned potential took the relaxation's first steps, and DFT finished it. No distortion of lower symmetry was looked for, except any that an order of spins or orbitals brings, so the crystal may be unstable against one.", "The hull is built from a list of measured and predicted phases of these elements, in the same method. Most of those were relaxed by a learned potential and then loosely by DFT, which in a few left the potential's cell as it was.", "In our tests the cohesive energies of 22 transition metals missed by 0.4 eV per atom on average, and a compound carries its elements' errors in proportion.", "The states at the Fermi level are averaged over about 0.1 eV.", "A label such as Pd1 counts that element's sites, in the structure's order.", "Our list of phases has no other structure of this formula, so none was compared."], "values": {"formation_energy_eV_per_atom": -0.825, "energy_above_hull_meV_per_atom": 80, "cohesive_energy_eV_per_atom": 3.9, "band_gap_eV": 0.0, "states_at_fermi_level_per_eV_per_atom": 0.54, "unenhanced_sommerfeld_coefficient_mJ_per_K2_per_mol_of_atoms": 1.26, "density_g_per_cm3": 7.43, "volume_Å3_per_atom": 21.22, "magnetic_order": "none", "dimensions_of_bonding": 3, "is_polar": false, "nearest_neighbours_Å": {"Pd–As": 2.59, "Mg–Pd": 2.63, "Ba–As": 3.4}, "neighbours": {"Ba": "6 As (4 at 3.40 and 2 at 3.53 Å), 8 Pd (4 at 3.41 and 4 at 3.44 Å) and 2 Mg at 3.53 Å [1 more As at 3.89 Å]", "Mg": "4 Pd at 2.63 Å and 4 As at 3.16 Å", "Pd1 and Pd2": "4 As at 2.59 Å and 4 Pd at 3.16 Å [PdAs₄ tetrahedron, angles 105 to 119°]", "Pd3": "3 As (1 at 2.61 and 2 at 2.63 Å) and 2 Mg at 2.63 Å [PdAs₃, flat, with angles of 117 and 122°]", "As1": "4 Pd at 2.63 Å, 4 Mg at 3.16 Å and 4 Ba at 3.53 Å", "As2": "5 Pd (4 at 2.59 and 1 at 2.61 Å) and 4 Ba at 3.40 Å"}, "lowest_mixture_of_other_formulas": [{"formula": "Ba4Pd5As5", "space_group": "Cmcm", "share_of_atoms": 0.467, "formation_energy_eV_per_atom": -0.997, "structure_is_by_analogy": true}, {"formula": "Mg2Pd5As", "space_group": "Pbam", "share_of_atoms": 0.267, "formation_energy_eV_per_atom": -0.615, "structure_is_from": "Alexandria"}, {"formula": "Ba3Pd4As4", "space_group": "Pmmm", "share_of_atoms": 0.183, "formation_energy_eV_per_atom": -0.976, "structure_is_by_analogy": true}, {"formula": "BaMg2As2", "space_group": "P-3m1", "share_of_atoms": 0.083, "formation_energy_eV_per_atom": -1.154, "structure_is_from": "the Materials Project"}], "energy_above_that_mixture_meV_per_atom": 80}, "structure": {"cell": {"a": 4.472, "c": 10.612}, "sites": [["Ba", "2g", 0, 0.5, 0.2577], ["Mg", "1a", 0, 0, 0], ["Pd", "1c", 0.5, 0.5, 0.5], ["Pd", "1d", 0, 0, 0.5], ["Pd", "2g", 0, 0.5, 0.8697], ["As", "1b", 0.5, 0.5, 0], ["As", "2g", 0, 0.5, 0.624]], "relaxed_in": "r²SCAN", "before_relaxation": {"source": "a calculated one from the Alexandria database", "space_group": "P-4m2", "cell": {"a": 4.534, "c": 10.572}, "sites": [["Ba", "2g", 0, 0.5, 0.2578], ["Mg", "1a", 0, 0, 0], ["Pd", "1c", 0.5, 0.5, 0.5], ["Pd", "1d", 0, 0, 0.5], ["Pd", "2g", 0, 0.5, 0.8709], ["As", "1b", 0.5, 0.5, 0], ["As", "2g", 0, 0.5, 0.6238]]}}, "notes_on_the_results": {"notes": ["Through its 6 As, Ba shares faces with 2 Ba, edges with 2 Ba, 2 Mg and 9 Pd, and corners with 8 Ba (Ba–As–Ba 127 to 137°), 4 Mg and 10 Pd. Through its 4 As, Mg shares edges with 4 Ba, 4 Mg and 4 Pd, and corners with 8 Ba, 4 Mg (Mg–As–Mg 180°) and 8 Pd. Through their 4 As, Pd1 and Pd2 each share edges with 4 Ba and 4 Pd, and corners with 8 Ba and 8 Pd (Pd–As–Pd 119 to 120°). Through its 3 As, Pd3 shares edges with 5 Ba and 2 Mg, and corners with 2 Ba, 4 Mg and 10 Pd (Pd–As–Pd 106 to 120°).", "The formation energy is relative to bcc Ba, hcp Mg, fcc Pd (ferromagnetic in r²SCAN, unlike the real metal; the moments lower that metal by about 10 meV per Pd atom) and black As (not its usual form).", "No lower state came from starting with parallel or opposed spins."]}, "run_times": {"relaxation_and_ground_state": ["The learned potential PET-MAD, first guess at the structure, which DFT may not use (10 atoms): 15 s on 4 vCPUs (Intel Xeon).", "r²SCAN single point, 8 runs: from 19 s (10 atoms, 75 k-points, spin-polarised) to 82 s (20 atoms, 72 k-points, spin-polarised, light settings) on 4 vCPUs (Intel Xeon), summing to 5.8 min.", "r²SCAN single point, 2 runs (20 atoms, 72 k-points, spin-polarised, light settings): 17 to 19 s each on 16 vCPUs (AMD EPYC).", "r²SCAN relaxation (10 atoms, 196 k-points, 5 steps): 9 s on 16 vCPUs (AMD EPYC).", "r²SCAN single point with band energies (10 atoms, 200 k-points, bands at 121 k-points): 15 s on 16 vCPUs (AMD EPYC).", "Together these used 40 vCPU-minutes."]}}